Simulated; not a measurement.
{"formula": "SrAgAu2Ga", "space_group": "I-4m2", "property": "plasma frequency and Fermi velocity", "method": {"name": "r²SCAN", "program": "The DFT code and BoltzTraP2 26.3.1", "known_error": "In our tests on 28 metals, its plasma frequencies missed the measured ones by 13% in the median and were mostly too high, most of all in the magnets Fe and FeSn, at 1.7 and 2.6 times the measured."}, "notes": ["BoltzTraP2 interpolated the bands from 180 irreducible k-points. The sums over the Fermi surface are at 300 K, without spin–orbit coupling. The plasma frequency is Drude's, unscreened. All electrons are taken to have one mean free path λ, which isn't calculated. Correlations that make electrons heavier are left out."], "values": {"plasma_frequency_eV": 5.18, "rms_fermi_velocity_1e5_m_per_s": 8.52, "resistivity_times_mean_free_path_1e-16_ohm_m2": 16.0, "lowest_plasma_frequency_eV": 4.45, "highest_plasma_frequency_eV": 5.5, "resistivity_times_mean_free_path_along_best_axis_1e-16_ohm_m2": 14.0, "resistivity_times_mean_free_path_along_worst_axis_1e-16_ohm_m2": 22.5}, "structure": {"cell": {"a": 4.265, "c": 12.292}, "sites": [["Sr", "2a", 0, 0, 0], ["Ag", "2c", 0, 0.5, 0.25], ["Au", "4e", 0, 0, 0.3883], ["Ga", "2d", 0, 0.5, 0.75]], "relaxed_in": "r²SCAN", "starting_structure": "a calculated one from the Alexandria database"}, "ground_state": {"method": "r²SCAN", "program": "dft", "energy_above_hull_meV_per_atom": 69, "magnetic_order": "none"}, "notes_on_the_results": {"notes": ["The plasma frequency is 5.50 eV in the ab plane and 4.45 along c, with a root mean square of 5.18. On their own k-mesh, these sums have 0.32 states per eV and atom at the Fermi level.", "The resistivity times λ is 14.0 × 10⁻¹⁶ Ω m² in the ab plane and 22.5 along c, with a harmonic mean of 16.0."]}, "run_times": {"this_property": ["r²SCAN single point with band energies, 3 runs (5 atoms, 400 k-points): from 19 s (bands at 180 k-points) to 32 s (bands at 320 k-points) on 4 vCPUs, summing to 71 s.", "BoltzTraP2, band interpolation and Boltzmann transport, 2 runs (5 atoms, 5 bands): 7 s (180 irreducible k-points) and 8 s (87 irreducible k-points) on 4 vCPUs (AMD EPYC).", "Together these used 5.7 vCPU-minutes."]}}